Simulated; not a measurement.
{"formula": "NdScO3", "space_group": "Pnma", "property": "the electronic and static permittivities, Born charges and optical vibrations at Γ", "method": {"name": "the dielectric response, starting from the crystal as relaxed in r²SCANh", "program": "our DFT code", "run_in": "r²SCANh", "by_quantity": ["birefringence: r²SCANh, of the electrons alone, at long wavelengths; in size", "refractive index: r²SCANh, of the electrons alone, at long wavelengths"], "in_general": "Perturbation theory gives the electronic permittivity and, except in most magnets, the Born charges. Where it can't take the ground state's functional, another stands in. Harmonic vibrations give the ions' part. Against measurements, r²SCAN's electronic permittivity was typically 5% off (HSE06's 2%), at worst 31% high or 66% low, and the top frequency 3%. Across 120 crystals, r²SCAN's static permittivity was typically 4% off below 20, and 21% above. Our DFT code gives the electrons' response and force constants. A repeat uses VASP. Our own scripts take slopes where runs give only forces or Berry phases, impose symmetry and sum rules, find the modes, and apply Gonze and Lee's formulas.", "caveats": ["Our DFT code calculated the response to a field and the vibrations at Γ by perturbation theory in r²SCANh, for the relaxed crystal. The force constants come from a coarser k-mesh than usual, and are corrected by the change that r²SCAN shows between the two. The field's k-mesh was a little too coarse. So the response is corrected by two thirds of the change that r²SCAN shows from that mesh to a converged one, since HSE06's electronic permittivity changed by about that share in our tests.", "Our PAW files hold the 4f electrons of Nd in the core, as those of a trivalent ion, so its 4f moments and levels are left out unless a method treats that shell by name."]}, "values": {"electronic_permittivity": 4.31, "static_permittivity": 22.7, "refractive_index": 2.076, "birefringence": 0.052, "lowest_optical_vibration_at_Γ_in_cm⁻¹": 92, "highest_vibration_at_Γ_without_the_longitudinal_shift_in_cm⁻¹": 678, "highest_vibration_at_Γ_with_the_longitudinal_shift_in_cm⁻¹": 678}, "structure": {"cell": {"a": 5.791, "b": 8.006, "c": 5.569}, "sites": [["Nd", "4c", 0.056, 0.25, 0.4845], ["Sc", "4a", 0, 0, 0], ["O", "4c", 0.4598, 0.25, 0.608], ["O", "8d", 0.2004, 0.5572, 0.6992]], "relaxed_in": "r²SCANh", "starting_structure": "a measured one from the Crystallography Open Database"}, "notes_on_the_results": {"notes": ["Our DFT code calculated the response to a field and the vibrations at Γ by perturbation theory in r²SCANh, for the relaxed crystal. The force constants come from a coarser k-mesh than usual, and are corrected by the change that r²SCAN shows between the two. The field's k-mesh was a little too coarse. So the response is corrected by two thirds of the change that r²SCAN shows from that mesh to a converged one, since HSE06's electronic permittivity changed by about that share in our tests. Uncorrected, its mean is 4.28.", "Electronic permittivity ε∞, with the ions held: 4.35 along a, 4.18 along b and 4.40 along c, with a mean of 4.31. Well below the gap and above the vibrations, the mean gives a refractive index of 2.076, and the birefringence is 0.052.", "Born charges in e, as means over directions: Nd +3.95 (principal values +3.65, +3.91 and +4.29), Sc +3.94, O1 −2.65 (principal values −3.09, −2.86 and −2.00), O2 −2.62 (principal values −3.24, −2.46 and −2.17).", "Static permittivity, with the ions free and the cell held: 20.8 along a, 23.2 along b and 24.2 along c, with a mean of 22.7. Of the 18.4 that the ions add to the mean, 3.43 comes from the vibration at 150 cm⁻¹ (kinetic energy 64% O, 22% Nd and 13% Sc), 3.42 from that at 173 cm⁻¹ (54% O, 30% Nd and 15% Sc) and 1.94 from that at 199 cm⁻¹ (39% O, 36% Nd and 25% Sc). The lowest vibration that adds 0.1 or more is at 108 cm⁻¹ (82% Nd and 13% Sc), and adds 0.19. The polar vibrations' mean frequency, weighted by what each adds and taken over inverse squares, is 207 cm⁻¹.", "Optical vibrations at Γ, without the longitudinal shift, run from 92 to 678 cm⁻¹, and number 57. The lowest one's kinetic energy is 82% Nd and 12% O, and the highest one's 100% O. With the field that a long polar wave brings, the polar vibrations reach 675 cm⁻¹ at most, so the highest frequency is still the 678 of one that isn't polar."]}, "run_times": {"this_calculation": ["Our DFT code, r²SCANh DFPT Γ-point phonons with their ground state (20 atoms, 18 k-points): 12 min on 16 vCPUs (AMD EPYC).", "Our DFT code, r²SCAN DFPT Γ-point phonons with their ground state, 2 runs (20 atoms): 57 s (18 k-points) and 2.4 min (36 k-points) on 16 vCPUs (AMD EPYC).", "Our DFT code, r²SCANh single point (20 atoms, 12 k-points): 18 s on 16 vCPUs (AMD EPYC).", "Our DFT code, r²SCANh DFPT permittivity and Born charges with their ground state (20 atoms, 12 k-points): 3.6 min on 16 vCPUs (Intel Xeon).", "Our DFT code, r²SCAN DFPT permittivity and Born charges with their ground state (20 atoms, 12 k-points): 72 s on 4 vCPUs (AMD EPYC).", "Our DFT code, r²SCAN DFPT permittivity and Born charges with their ground state (20 atoms, 36 k-points, 144-point k-mesh for the field's response in a reduced basis): 2.2 min on 16 vCPUs (AMD EPYC).", "Together these used 5.9 vCPU-hours."]}}